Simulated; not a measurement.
{"formula": "Hf4O", "space_group": "R-3", "property": "relaxed structure and formation energy", "method": {"name": "r²SCAN", "program": "dft", "known_error": "On compounds other than oxides and halides in our tests, it missed measured formation enthalpies by 0.06 eV per atom and volumes by 1.6% on average. Its competing phases and elements may have used any of our builds. Put on one zero, their energies agreed within 0.13 meV per atom in nine of ten, but about one magnetic run in fifty ended in another state."}, "notes": ["A learned potential took the relaxation's first steps, and DFT finished it. No distortion of lower symmetry was looked for, except any that an order of spins or orbitals brings, so the crystal may be unstable against one.", "The values with spin–orbit coupling rest on a further run, with no atom moved. All the others leave it out.", "The hull is built from a list of measured and predicted phases of these elements, in the same method. Most of those were relaxed by a learned potential and then loosely by DFT, which in a few left the potential's cell as it was.", "In our tests the cohesive energies of 22 transition metals missed by 0.4 eV per atom on average, and a compound carries its elements' errors in proportion.", "A label such as Hf1 counts that element's sites, in the structure's order.", "The formation energy is relative to hcp Hf and O₂ molecules.", "Our list of phases has no other structure of this formula, so none was compared."], "caution": "Some of these results are doubtful; see the notes after them.", "structure": {"cell": {"a": 5.564, "c": 30.55}, "sites": [["Hf", "18f", 0.0013, 0.3354, 0.8738], ["Hf", "18f", 0.0016, 0.3388, 0.3745], ["O", "3a", 0, 0, 0], ["O", "6c", 0, 0, 0.2498]], "relaxed_in": "r²SCAN", "before_relaxation": {"source": "a guess, made by putting other elements into another crystal's structure, and relaxing or resizing it with learned potentials", "space_group": "R-3", "cell": {"a": 5.563, "c": 30.568}, "sites": [["Hf", "18f", 0, 0.3346, 0.8738], ["Hf", "18f", 0.0016, 0.3389, 0.3747], ["O", "3a", 0, 0, 0], ["O", "6c", 0, 0, 0.2498]]}}, "values": {"formation_energy_eV_per_atom": -1.182, "energy_above_hull_meV_per_atom": 3, "cohesive_energy_eV_per_atom": 6.84, "band_gap_eV": 0.0, "states_at_fermi_level_per_eV_per_atom": 0.23, "unenhanced_sommerfeld_coefficient_mJ_per_K2_per_mol_of_atoms": 0.54, "density_g_per_cm3": 13.32, "volume_Å3_per_atom": 18.2, "magnetic_order": "none", "formation_energy_with_spin_orbit_eV_per_atom": -1.18, "band_gap_with_spin_orbit_eV": 0.0, "states_at_fermi_level_with_spin_orbit_per_eV_per_atom": 0.25, "dimensions_of_bonding": 3, "is_polar": false, "nearest_neighbours_Å": {"Hf–O": 2.24}, "neighbours": {"Hf1": "1 O at 2.26 Å and 12 Hf at 3.09 to 3.23 Å", "Hf2": "2 O at 2.24 and 2.25 Å (133° apart) and 12 Hf at 3.12 to 3.26 Å", "O1": "6 Hf at 2.24 Å [OHf₆ octahedron]", "O2": "6 Hf (3 at 2.25 and 3 at 2.26 Å) [OHf₆ octahedron]"}, "lowest_mixture_of_other_formulas": [{"formula": "Hf6O", "space_group": "P-31c", "share_of_atoms": 0.891, "formation_energy_eV_per_atom": -0.865, "structure_is_by_analogy": true}, {"formula": "HfO2", "space_group": "P2_1/c", "share_of_atoms": 0.109, "formation_energy_eV_per_atom": -3.802, "structure_is_from": "the Materials Project"}], "energy_above_that_mixture_meV_per_atom": 3}, "notes_on_the_results": {"notes": ["The states at the Fermi level are averaged over about 0.1 eV. Its bands overlap so little that this average may be what gives it most of them, so they and the Sommerfeld coefficient are only rough.", "The relaxed crystal is itself among the listed phases, one built by analogy with a form of Zr₄O.", "No lower state came from starting with parallel spins.", "It has no gap, as the valence and conduction bands overlap, by at least 0.14 eV.", "With spin–orbit coupling it has no gap, as the valence and conduction bands overlap by at least 0.14 eV. Without it there is none, as they overlap by at least 0.14 eV. The two overlaps come from different k-points, so a change in them needn't all be the coupling's."]}, "run_times": {"relaxation_and_ground_state": ["The learned potential PET-MAD, first guess at the structure, which DFT may not use (15 atoms): 15 s on 4 vCPUs (AMD EPYC).", "r²SCAN single point, 2 runs (15 atoms): 34 s (196 k-points, light settings) and 40 s (32 k-points, spin-polarised) on 4 vCPUs (Intel Xeon).", "r²SCAN single point, 3 runs (15 atoms): from 10 s (392 k-points) to 27 s (196 k-points, spin-polarised, light settings) on 16 vCPUs, summing to 60 s.", "r²SCAN relaxation (15 atoms, 196 k-points, 4 steps): 21 s on 16 vCPUs (Intel Xeon).", "r²SCAN single point with band energies, 4 runs (15 atoms, 196 k-points): from 9 s (bands at 30 k-points) to 35 s (bands at 505 k-points) on 16 vCPUs, summing to 75 s.", "r²SCAN single point with density of states (15 atoms, 81 k-points, 648-point k-mesh for the density of states): 30 s on 16 vCPUs (Intel Xeon).", "r²SCAN+SOC single point with density of states (15 atoms, 81 k-points, 648-point k-mesh for the density of states): 15 min on 16 vCPUs (Intel Xeon).", "r²SCAN+SOC single point with band energies (15 atoms, 81 k-points, bands at 11 k-points): 17 s on 16 vCPUs (AMD EPYC).", "Together these used 5.0 vCPU-hours."]}}